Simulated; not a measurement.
{"formula": "V5Si", "space_group": "Cmmm", "property": "a calculation that gave no result", "of": {"calculation": "a search for hops corrected by DFT", "settings": {"ion": "V", "by": "interstitial", "directions": 1}}, "method": {"name": "a search for hops corrected by DFT, for the crystal as relaxed in r²SCAN", "program": "UPET 0.3.1, and the DFT code"}, "caution": "The crystal's structure or ground state is in some doubt; see the notes after the results.", "structure": {"cell": {"a": 4.076, "b": 12.319, "c": 3.12}, "sites": [["V", "2a", 0, 0, 0], ["V", "4i", 0, 0.3305, 0], ["V", "4j", 0, 0.1595, 0.5], ["Si", "2c", 0.5, 0, 0.5]], "relaxed_in": "r²SCAN", "starting_structure": "a calculated one from the Alexandria database"}, "ground_state": {"method": "r²SCAN", "program": "dft", "energy_above_hull_meV_per_atom": 69, "magnetic_order": "antiferromagnetic", "kind_of_order_is_decided_in_this_method": false}, "notes_on_the_results": {"notes": ["No barrier is given for interstitial V, since DFT didn't settle the saddle in 10 steps from the learned potential's structure. The search ran in the learned potential PET-OMat, in a supercell of 96 atoms that repeats every 10.3 Å, with the crystal's lattice held. The interstitial is neutral, since the crystal is a metal. As the potential relaxes it in this supercell, without DFT, the interstitial can rest in several forms. Form A is at (0.50, 0.14, 0.50), with 4 V at 2.13 to 2.28 Å and 1 Si at 2.32 Å. Form B, which is 0.41 eV higher, is a pair of V atoms 2.13 Å apart that share one V2 site. Form C, which is 0.49 eV higher, is a pair of V atoms 1.99 Å apart that share one V2 site. In r²SCAN, form A is the lowest, and form C is 0.40 eV higher. Energies are counted from the interstitial's lowest form, and the potential's values, in the same supercell, are in brackets. Those values, all of the potential's other figures below and the lengths of the hops come from structures that the potential relaxed and DFT didn't. The interstitial's hops calculated in r²SCAN are one from form A to form A, in which 2 atoms move together, by 1.61 and 1.60 Å, with its saddle at 0.20 eV (0.31); one from form A to form A, in which 2 atoms move together, by 2.06 and 2.05 Å, at 0.42 eV (0.48); one from form A to form C, in which 2 atoms move together, by 1.52 and 1.10 Å, at 1.49 eV (0.49); one from form A to form C, in which 2 atoms move together, by 1.17 and 0.88 Å, at 3.69 eV (0.49). DFT's steps broke off before they had settled the saddle at 3.69 eV and the saddle at 1.49 eV, so each of those energies is only the last step's, and is no result. The potential's own energies, on structures that it relaxed and DFT didn't, give 0.31 eV in this supercell. Taken as they stand, DFT's give a path along c at 0.20 eV. That figure comes from a run that broke down, so it is no result. For such a defect a potential can be much farther from DFT than for a simple ion in a salt. In the supercell the potential has 0.48 eV for the saddle that limits its own easiest path, and on the same structures, with no atom moved, a second potential, MACE-MPA-0, has 0.09 eV.", "The remaining notes are on the crystal's structure and ground state.", "The magnetic order is undecided, since the lowest states are too close to rank with confidence. Only some starts reach its moments, and DFT often gives such a metal moments that the real one lacks, so this one's may not be real."]}, "run_times": {"this_calculation": ["The learned potential PET-OMat, relaxations and nudged elastic bands for an interstitial's hops, then single points of the smaller cell in MACE-MPA-0 (97 atoms, at least 24 paths, minima and saddles relaxed again with 289 atoms): 53 min on 16 vCPUs (Intel Xeon).", "The learned potential PET-OMat, finite-difference Hessian to precondition DFT's steps, 6 runs (97 atoms): 69 s to 1.9 min each on 4 vCPUs (AMD EPYC), summing to 9.4 min.", "r²SCAN single point, 46 runs (97 atoms, 48 k-points, spin-polarised): 4.0 to 36 min each on 16 vCPUs (AMD EPYC), summing to 10 h.", "Together these used 176 vCPU-hours."]}}